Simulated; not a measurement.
{"formula": "HfFe6Ge6", "space_group": "P6/mmm", "property": "relaxed structure and formation energy", "method": {"name": "r²SCAN", "program": "dft", "known_error": "On magnetic metals in our tests, it missed measured formation enthalpies by 0.08 eV per atom and volumes by 2% on average. Its competing phases and elements may have used one too. Put on one zero, their energies agreed within 0.13 meV per atom in nine of ten, but about one magnetic run in fifty ended in another state."}, "notes": ["A learned potential took the relaxation's first steps, and DFT finished it. No distortion of lower symmetry was looked for, except any that an order of spins or orbitals brings, so the crystal may be unstable against one.", "The values with spin–orbit coupling rest on a further run, with no atom moved and the spins started along c. All the others leave it out.", "The hull is built from a list of measured and predicted phases of these elements, in the same method. Most of those were relaxed by a learned potential and then loosely by DFT, which in a few left the potential's cell as it was.", "In our tests the cohesive energies of 22 transition metals missed by 0.4 eV per atom on average, and a compound carries its elements' errors in proportion.", "The states at the Fermi level are averaged over about 0.1 eV.", "A label such as Ge1 counts that element's sites, in the structure's order.", "The formation energy is relative to hcp Hf, ferromagnetic bcc Fe and diamond Ge.", "Our list of phases has no other structure of this formula, so none was compared.", "r²SCAN puts the magnetic metals Cr, Fe and Co too low in energy beside many of their compounds, so one that has been made can seem unstable, most of all where that element is among its competing phases. In our tests, the formation energies of CoSb, Co₂P, Zr₂Co, HfCo₂, FeGe, FeSi and Cr₃Si lay about 0.1 to 0.2 eV per atom above measured ones, but those of Pt's alloys with Cr or Fe (CrPt₃, FePt, FePt₃ and Fe₃Pt) lay about as far below.", "r²SCAN can give a metal moments that are too large, or that the real one lacks, and can choose the wrong order."], "structure": {"cell": {"a": 5.058, "c": 8.106}, "sites": [["Hf", "1a", 0, 0, 0], ["Fe", "6i", 0.5, 0, 0.2499], ["Ge", "2c", "1/3", "2/3", 0], ["Ge", "2d", "1/3", "2/3", 0.5], ["Ge", "2e", 0, 0, 0.3379]], "relaxed_in": "r²SCAN", "before_relaxation": {"source": "a measured one from the Crystallography Open Database", "space_group": "P6/mmm", "cell": {"a": 5.025, "c": 8.015}, "sites": [["Hf", "1a", 0, 0, 0], ["Fe", "6i", 0.5, 0, 0.248], ["Ge", "2c", "1/3", "2/3", 0], ["Ge", "2d", "1/3", "2/3", 0.5], ["Ge", "2e", 0, 0, 0.341]]}}, "values": {"formation_energy_eV_per_atom": -0.174, "energy_above_hull_meV_per_atom": 0, "cohesive_energy_eV_per_atom": 4.61, "band_gap_eV": 0.0, "states_at_fermi_level_per_eV_per_atom": 0.22, "unenhanced_sommerfeld_coefficient_mJ_per_K2_per_mol_of_atoms": 0.53, "density_g_per_cm3": 8.78, "volume_Å3_per_atom": 13.81, "magnetic_order": "antiferromagnetic", "kind_of_order_is_decided_in_this_method": true, "net_moment_μB_per_formula_unit": 0.0, "formation_energy_with_spin_orbit_eV_per_atom": -0.173, "band_gap_with_spin_orbit_eV": 0.0, "states_at_fermi_level_with_spin_orbit_per_eV_per_atom": 0.23, "dimensions_of_bonding": 3, "is_polar": false, "nearest_neighbours_Å": {"Fe–Ge": 2.5, "Hf–Ge": 2.74}, "neighbours": {"Hf": "8 Ge (2 at 2.74 and 6 at 2.92 Å) and 12 Fe at 3.24 Å", "Fe": "6 Ge (4 at 2.50 and 2 at 2.63 Å), 4 Fe at 2.53 Å and 2 Hf at 3.24 Å [distorted icosahedron]", "Ge1": "6 Fe at 2.50 Å, 3 Hf at 2.92 Å and 3 Ge at 2.92 Å", "Ge2": "6 Fe at 2.50 Å and 3 Ge at 2.92 Å", "Ge3": "6 Fe at 2.63 Å, 1 Ge at 2.63 Å and 1 Hf at 2.74 Å"}, "lowest_mixture_of_other_formulas": [{"formula": "Fe3Ge", "space_group": "Pm-3m", "share_of_atoms": 0.513, "formation_energy_eV_per_atom": -0.075, "structure_is_from": "the Materials Project"}, {"formula": "Ge", "share_of_atoms": 0.256}, {"formula": "HfFeGe", "space_group": "Pnma", "share_of_atoms": 0.231, "formation_energy_eV_per_atom": -0.557, "structure_is_from": "our own calculations"}], "energy_above_that_mixture_meV_per_atom": -7}, "measured": ["Measured at an unlisted temperature: a = 5.025 Å and c = 8.015 Å (Schobinger-Papamantellos et al., Journal of Alloys and Compounds, 1998; COD 1008889). The relaxed volume is 2.5% larger. In the measured cell, the relaxed fractional coordinates put every atom within 0.03 Å of its measured place.", "The measured ordered moment of its Fe atoms is 1.9 μB, at a low temperature, by neutron diffraction, on a powder (quoted by Mazet et al., European Physical Journal B, 2003). The order that was measured isn't listed here, so this moment says nothing for or against the calculated order.", "The measured hyperfine field of its Fe atoms is 19.8 T, at a low temperature, by Mössbauer spectroscopy (quoted by Mazet et al., European Physical Journal B, 2003).", "An ordered moment that is measured by neutrons includes the orbital part, and in an antiferromagnet is lowered by zero-point fluctuations of the spins, while a calculated one is the spin within a sphere.", "Measured: volume 13.48 Å³/atom (diffraction).", "Measured: volume 13.47 Å³/atom (diffraction)."], "notes_on_the_results": {"notes": ["The relaxed crystal is itself among the listed phases, one from the Materials Project, and the Materials Project or the COD lists a sample in its space group.", "It has no gap, as the valence and conduction bands overlap, by at least 0.21 eV.", "With spin–orbit coupling it has no gap, as the valence and conduction bands overlap by at least 0.21 eV. Without it there is none, as they overlap by at least 0.21 eV. The two overlaps come from different k-points, so a change in them needn't all be the coupling's."]}, "run_times": {"relaxation_and_ground_state": ["r²SCAN single point, 5 runs (13 atoms): from 8 s (75 k-points, spin-polarised) to 24 s (320 k-points, spin-polarised, light settings) on 4 vCPUs (AMD EPYC), summing to 78 s.", "r²SCAN single point, 13 runs (spin-polarised): from 11 s (13 atoms, 8×8×8 k-mesh, light settings) to 63 s (26 atoms, 256 k-points, light settings) on 16 vCPUs (AMD EPYC), summing to 5.2 min.", "r²SCAN relaxation, 3 runs (spin-polarised): from 15 s (13 atoms, 320 k-points, 5 steps) to 95 s (26 atoms, 192 k-points, 7 steps) on 16 vCPUs (AMD EPYC), summing to 2.2 min.", "r²SCAN single point (13 atoms, 320 k-points, spin-polarised, light settings): 30 s on 16 vCPUs (AMD EPYC).", "r²SCAN single point with band energies, 3 runs (13 atoms, 600 k-points, spin-polarised): from 28 s (bands at 20 k-points) to 53 s (bands at 328 k-points) on 16 vCPUs (AMD EPYC), summing to 1.8 min.", "r²SCAN single point with density of states (13 atoms, 144 k-points, 1,152-point k-mesh for the density of states, spin-polarised): 22 s on 16 vCPUs (AMD EPYC).", "r²SCAN+SOC single point with density of states (13 atoms, 144 k-points, 1,152-point k-mesh for the density of states): 3.1 min on 16 vCPUs (AMD EPYC).", "r²SCAN+SOC single point with band energies (13 atoms, 144 k-points, bands at 11 k-points): 77 s on 16 vCPUs (AMD EPYC).", "Together these used 3.9 vCPU-hours."]}}